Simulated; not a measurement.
{"formula": "Ca2RhIr3Ga4", "space_group": "P-4m2", "property": "plasma frequency and Fermi velocity", "method": {"name": "r²SCAN", "program": "The DFT code and BoltzTraP2 26.3.1", "known_error": "In our tests on 28 metals, its plasma frequencies missed the measured ones by 13% in the median and were mostly too high, most of all in the magnets Fe and FeSn, at 1.7 and 2.6 times the measured."}, "notes": ["BoltzTraP2 interpolated the bands from 720 irreducible k-points. The sums over the Fermi surface are at 300 K, without spin–orbit coupling. The plasma frequency is Drude's, unscreened. All electrons are taken to have one mean free path λ, which isn't calculated. Correlations that make electrons heavier are left out."], "values": {"plasma_frequency_eV": 3.81, "rms_fermi_velocity_1e5_m_per_s": 5.67, "resistivity_times_mean_free_path_1e-16_ohm_m2": 19.8, "lowest_plasma_frequency_eV": 2.62, "highest_plasma_frequency_eV": 4.28, "resistivity_times_mean_free_path_along_best_axis_1e-16_ohm_m2": 15.8, "resistivity_times_mean_free_path_along_worst_axis_1e-16_ohm_m2": 40.2}, "structure": {"cell": {"a": 4.246, "c": 10.065}, "sites": [["Ca", "2g", 0, 0.5, 0.2394], ["Rh", "1a", 0, 0, 0], ["Ir", "1b", 0.5, 0.5, 0], ["Ir", "2g", 0, 0.5, 0.6296], ["Ga", "1c", 0.5, 0.5, 0.5], ["Ga", "1d", 0, 0, 0.5], ["Ga", "2g", 0, 0.5, 0.8746]], "relaxed_in": "r²SCAN", "starting_structure": "a calculated one from the Alexandria database"}, "ground_state": {"method": "r²SCAN", "program": "dft", "energy_above_hull_meV_per_atom": 0, "magnetic_order": "none"}, "notes_on_the_results": {"notes": ["The plasma frequency is 4.28 eV in the ab plane and 2.62 along c, with a root mean square of 3.81. On their own k-mesh, these sums have 0.31 states per eV and atom at the Fermi level.", "The resistivity times λ is 15.8 × 10⁻¹⁶ Ω m² in the ab plane and 40.2 along c, with a harmonic mean of 19.8."]}, "run_times": {"this_property": ["r²SCAN single point with band energies (10 atoms, 256 k-points, bands at 50 k-points): 29 s on 4 vCPUs (AMD EPYC).", "r²SCAN single point with band energies, 6 runs (10 atoms, 256 k-points): from 15 s (bands at 126 k-points) to 33 s (bands at 320 k-points) on 16 vCPUs (AMD EPYC), summing to 2.6 min.", "BoltzTraP2, band interpolation and Boltzmann transport, 4 runs (10 atoms, 9 bands): from 4 s (50 irreducible k-points) to 7 s (720 irreducible k-points) on 4 vCPUs (AMD EPYC), summing to 20 s.", "Together these used 44 vCPU-minutes."]}}